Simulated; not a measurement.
{"material": "amorphous SiO₂/largely crystalline HfO₂ with an oxide layer of 75% Ti and 25% Bi", "family": "dipole layers between amorphous silica and largely crystalline hafnia", "design": {"dopant": "Ti", "codopant": "Bi", "share": 25}, "added_cations_1e14_per_cm2": {"Bi": 1.81, "Ti": 5.44}, "method": "Learned potentials made this structure. NEP89 quenched the two films, and PET-MAD relaxed them, and then, with every mass set to 25 u, melted the middle of the stack at 5000 K, held it at 3200 K for 4.5 ps, cooled it to 1400 K in 9 ps and then to 100 K, and relaxed it. r²SCAN at 500 eV (PAW, Γ point, dipole correction) then relaxed it for up to 12 steps, towards 0.12 eV/Å. Atoms tagged 0 stayed where the potentials put them, and those tagged 2 moved as one body. The undoped stacks' and crystalline oxides' values were calculated beforehand in the DFT code, with the same PAW files. A threshold shift is the vacuum step of a blank, which is the same stack with a layer of HfO₂, less this stack's.", "check_against_measurements": "This method missed its check: for six elements, differences between mean shifts were 0.32 V off, where 0.25 was allowed and predicting no change gives 0.44. That supports a large change's direction, and not its size. The other quantities are unchecked. No measured shift was compared for Bi. Measured with Ti alone, in other stacks: about +0.25 V for 1 nm of its oxide (Maeng et al., Applied Physics Letters 96, 082905, 2010).", "limits": "There is no silicon channel, gate metal or fixed charge, and the layer was put at the interface by hand. The potentials have no explicit long-range electrostatics. PET-MAD's energies favour large dipoles more than r²SCAN's do, so it probably exaggerates differences between layers. The slab's free faces can set its gap. The melt's height is fixed by an assumed volume for each oxide, which the added thickness mostly repeats.", "note": "This is one small glass. Its step scatters from glass to glass by 0.6 to 1.2 V, depending on the layer, so only the mean of many is a prediction. A state's shares are as the DFT code divides it among the atoms, and another division would give other shares.", "zero_of_the_shifts": "The blank only adds HfO₂ to HfO₂, which should shift nothing, yet its vacuum step lies 0.26 ± 0.05 V from that of the stack with no layer, for an unknown cause. So the zero of these shifts is unsure by about that much, and those from the blank were mostly more negative than the measured ones.", "threshold_shift_of_all_cells_V": {"mean": -0.28, "standard_error": 0.057, "cells": 126, "mean_from_the_stack_with_no_layer": -0.018}, "r2SCAN": {"vacuum_step_hafnia_less_silica_eV": -1.263, "slab_gap_eV": 3.054, "highest_filled_state_shares": {"Si": 0.0, "O": 0.94, "Hf": 0.05, "Bi": 0.0, "Ti": 0.0}, "lowest_empty_state_shares": {"Si": 0.01, "O": 0.22, "Hf": 0.03, "Bi": 0.0, "Ti": 0.74}, "threshold_shift_V": 0.103, "largest_force_left_eV_per_angstrom": 0.086, "dopants": {"Bi": {"effective_coordination_number": 3.08, "oxygen_bond_angstrom": 2.155, "share_of_its_oxygens_on_Si": 0.29, "share_of_its_oxygens_on_Hf": 0.86}, "Ti": {"effective_coordination_number": 4.44, "oxygen_bond_angstrom": 1.876, "share_of_its_oxygens_on_Si": 0.33, "share_of_its_oxygens_on_Hf": 0.75}}, "Si_O_Si_bridges": 42, "oxygens_on_one_Si": 12, "O_O_bonds": 0}, "structure_from_the_learned_potentials": {"cell_angstrom": [10.5, 10.5, 29.0], "elements": "Si Si O O Si O Si O Si Si O O O O O O Si O O Si O O Si O O O O O Si O O O O Si O O Si Si O O Si O Si Si O O Si Si O O O O O O Si O O O O O O O Si O O Si O Si Si O O Si O O O O O O Hf O Hf O O O Hf O O O O O O O Hf O O Hf O O O Hf O Hf Hf Hf Hf O Hf O Hf Hf O Hf O O O O O Hf O O Hf Hf O O Hf Hf O O O O O O O O O Hf Hf O O O Hf O Hf Hf Bi O O O O Ti O O O O O Ti O Ti Ti Ti O O Ti O O O Bi", "tags": "01010000111000011101111001001111111001100001110001010110001110011110111022211112211121111122122211112122122121122121211221212111121112221121111211111111111111111111111", "positions_angstrom": [[4.026, 0.804, 6.014], [8.755, 4.519, 10.123], [7.85, 9.579, 5.168], [8.084, 5.978, 9.878], [6.425, 9.243, 5.925], [7.815, 1.216, 8.381], [9.622, 6.257, 5.843], [5.628, 2.714, 8.661], [5.14, 7.795, 10.907], [2.907, 2.391, 10.533], [1.163, 7.044, 13.859], [0.784, 2.546, 5.323], [5.471, 4.987, 5.374], [0.204, 5.222, 5.142], [9.85, 6.064, 7.462], [6.185, 7.672, 9.668], [7.059, 2.333, 9.236], [1.905, 9.862, 9.362], [6.724, 6.075, 7.435], [6.697, 6.256, 9.06], [10.296, 4.61, 9.675], [3.609, 3.768, 10.07], [2.18, 5.863, 13.407], [9.876, 7.841, 5.496], [8.093, 5.905, 5.333], [5.061, 9.339, 11.424], [2.8, 4.302, 5.262], [1.184, 4.244, 7.335], [8.268, 4.751, 16.058], [6.773, 2.096, 10.82], [1.714, 6.076, 9.062], [2.056, 1.934, 9.227], [7.315, 2.111, 13.434], [4.721, 4.021, 8.941], [5.631, 5.167, 9.586], [3.598, 0.368, 7.547], [8.024, 10.09, 8.291], [2.265, 6.642, 10.479], [5.553, 6.846, 12.177], [4.524, 2.376, 5.858], [1.084, 0.961, 5.626], [5.212, 10.276, 5.541], [9.383, 9.387, 5.737], [8.936, 10.112, 11.312], [1.571, 4.544, 14.157], [4.044, 1.235, 10.745], [1.238, 4.073, 5.723], [2.177, 0.593, 8.336], [4.113, 4.438, 7.515], [4.523, 0.787, 13.27], [6.049, 7.687, 5.527], [3.732, 7.287, 10.292], [2.629, 0.649, 5.145], [8.308, 9.686, 9.851], [7.917, 2.356, 11.957], [6.734, 9.429, 7.527], [9.28, 9.691, 7.343], [1.032, 0.646, 7.214], [8.046, 3.582, 9.029], [2.321, 5.688, 11.81], [1.276, 7.826, 10.899], [10.432, 10.447, 5.044], [4.257, 4.004, 5.957], [8.984, 1.212, 11.598], [8.575, 3.839, 11.607], [1.464, 9.414, 10.863], [0.021, 9.892, 11.317], [0.467, 5.274, 8.355], [4.087, 0.066, 11.869], [8.147, 9.325, 12.516], [2.572, 9.943, 11.943], [6.55, 6.152, 5.84], [5.405, 9.824, 23.144], [7.871, 8.404, 21.801], [2.856, 9.947, 23.257], [6.758, 1.135, 17.5], [3.665, 0.909, 16.821], [0.006, 1.216, 21.184], [2.768, 1.136, 18.561], [10.378, 9.975, 23.3], [9.707, 1.401, 22.947], [9.711, 0.936, 14.701], [0.07, 8.279, 21.25], [3.573, 3.052, 14.702], [9.474, 4.738, 22.814], [6.566, 7.547, 14.627], [8.391, 6.423, 20.093], [1.652, 2.701, 19.477], [6.646, 10.096, 19.56], [0.068, 4.694, 21.132], [2.967, 6.605, 23.185], [7.895, 4.553, 21.63], [5.827, 1.637, 19.177], [0.47, 3.064, 23.094], [8.34, 6.43, 23.275], [6.627, 10.009, 21.574], [1.445, 10.301, 19.627], [6.903, 5.289, 15.34], [5.257, 5.074, 21.092], [2.963, 4.601, 16.029], [5.435, 1.348, 21.338], [6.448, 6.622, 17.027], [4.11, 8.287, 22.695], [1.8, 3.06, 21.568], [7.542, 9.718, 17.762], [2.623, 8.314, 21.281], [1.512, 10.01, 21.651], [7.064, 3.045, 19.748], [4.162, 1.101, 22.948], [10.235, 0.782, 19.015], [5.75, 8.604, 17.377], [9.532, 8.08, 22.852], [0.28, 6.49, 23.156], [8.149, 7.715, 17.536], [2.7, 4.852, 21.34], [4.674, 5.335, 16.989], [5.688, 1.791, 23.956], [4.649, 8.512, 19.078], [9.592, 8.519, 14.991], [8.558, 3.01, 23.656], [6.836, 6.379, 21.757], [8.567, 4.405, 19.476], [7.946, 0.92, 22.226], [1.425, 3.37, 16.571], [4.23, 4.988, 22.849], [4.39, 5.044, 19.105], [5.343, 8.286, 21.033], [4.264, 2.869, 18.893], [3.484, 6.85, 19.365], [3.386, 3.065, 23.018], [9.171, 9.526, 19.201], [5.884, 6.49, 18.946], [1.875, 6.316, 16.221], [5.458, 6.817, 23.131], [2.64, 1.196, 21.426], [1.593, 6.514, 21.587], [7.894, 1.536, 15.576], [0.388, 8.002, 17.227], [5.918, 4.343, 23.636], [3.107, 8.544, 17.581], [0.119, 10.212, 15.878], [4.203, 10.489, 19.33], [9.667, 7.557, 19.036], [6.747, 2.858, 22.716], [1.645, 2.4, 13.903], [1.87, 10.027, 15.037], [9.482, 5.752, 15.593], [10.153, 5.263, 18.329], [7.308, 9.996, 15.453], [0.228, 7.023, 15.484], [8.769, 3.263, 15.921], [1.045, 6.94, 19.535], [5.59, 4.235, 13.218], [9.087, 0.433, 17.165], [7.71, 4.993, 17.618], [7.854, 8.777, 14.259], [3.689, 5.972, 14.195], [5.578, 5.927, 13.733], [2.063, 7.034, 18.002], [5.279, 2.491, 13.933], [5.968, 2.298, 15.473], [1.011, 0.795, 17.448], [0.791, 3.841, 18.189], [2.462, 4.954, 18.215], [9.703, 2.794, 18.853], [2.06, 2.61, 11.871], [3.805, 9.714, 15.716]]}, "structure_after_r2SCAN": {"cell_angstrom": [10.5, 10.5, 29.0], "elements": "Si Si O O Si O Si O Si Si O O O O O O Si O O Si O O Si O O O O O Si O O O O Si O O Si Si O O Si O Si Si O O Si Si O O O O O O Si O O O O O O O Si O O Si O Si Si O O Si O O O O O O Hf O Hf O O O Hf O O O O O O O Hf O O Hf O O O Hf O Hf Hf Hf Hf O Hf O Hf Hf O Hf O O O O O Hf O O Hf Hf O O Hf Hf O O O O O O O O O Hf Hf O O O Hf O Hf Hf Bi O O O O Ti O O O O O Ti O Ti Ti Ti O O Ti O O O Bi", "tags": "01010000111000011101111001001111111001100001110001010110001110011110111022211112211121111122122211112122122121122121211221212111121112221121111211111111111111111111111", "positions_angstrom": [[4.026, 0.804, 6.014], [8.765, 4.54, 10.108], [7.85, 9.579, 5.168], [8.08, 5.991, 9.88], [6.425, 9.243, 5.925], [7.815, 1.216, 8.381], [9.622, 6.257, 5.843], [5.628, 2.714, 8.661], [5.134, 7.882, 10.767], [2.858, 2.425, 10.481], [1.153, 7.169, 13.586], [0.784, 2.546, 5.323], [5.471, 4.987, 5.374], [0.204, 5.222, 5.142], [9.85, 6.064, 7.462], [6.207, 7.708, 9.572], [7.07, 2.355, 9.197], [1.867, 9.911, 9.387], [6.724, 6.075, 7.435], [6.702, 6.26, 9.045], [10.317, 4.643, 9.695], [3.612, 3.785, 10.065], [2.144, 5.943, 13.188], [9.876, 7.841, 5.496], [8.093, 5.905, 5.333], [5.104, 9.42, 11.288], [2.8, 4.302, 5.262], [1.184, 4.244, 7.335], [8.2, 4.822, 15.727], [6.761, 2.112, 10.768], [1.734, 6.12, 8.939], [2.072, 1.98, 9.141], [7.241, 2.111, 13.308], [4.726, 4.026, 8.939], [5.63, 5.184, 9.583], [3.598, 0.368, 7.547], [8.024, 10.09, 8.291], [2.277, 6.724, 10.327], [5.53, 6.919, 12.023], [4.524, 2.376, 5.858], [1.084, 0.961, 5.626], [5.212, 10.276, 5.541], [9.383, 9.387, 5.737], [8.954, 10.145, 11.268], [1.5, 4.644, 13.916], [3.994, 1.277, 10.74], [1.238, 4.073, 5.723], [2.177, 0.593, 8.336], [4.113, 4.438, 7.515], [4.516, 0.734, 13.238], [6.049, 7.687, 5.527], [3.71, 7.44, 10.139], [2.629, 0.649, 5.145], [8.376, 9.673, 9.817], [7.911, 2.367, 11.876], [6.734, 9.429, 7.527], [9.28, 9.691, 7.343], [1.032, 0.646, 7.214], [8.069, 3.6, 9.003], [2.372, 5.736, 11.614], [1.216, 7.835, 10.773], [10.432, 10.447, 5.044], [4.257, 4.004, 5.957], [8.999, 1.251, 11.495], [8.564, 3.859, 11.587], [1.442, 9.413, 10.87], [0.028, 9.891, 11.427], [0.467, 5.274, 8.355], [4.082, 0.072, 11.806], [8.04, 9.38, 12.382], [2.615, 9.856, 11.912], [6.55, 6.152, 5.84], [5.213, 9.904, 22.767], [7.678, 8.484, 21.425], [2.663, 10.027, 22.881], [6.685, 1.228, 17.188], [3.624, 0.964, 16.499], [-0.184, 1.302, 20.81], [2.628, 1.208, 18.198], [10.186, 10.055, 22.924], [9.514, 1.48, 22.571], [9.624, 1.036, 14.416], [-0.126, 8.352, 20.871], [3.466, 3.086, 14.464], [9.281, 4.818, 22.438], [6.393, 7.593, 14.531], [8.28, 6.508, 19.736], [1.476, 2.752, 19.116], [6.455, 10.178, 19.195], [-0.154, 4.735, 20.734], [2.774, 6.685, 22.808], [7.702, 4.632, 21.254], [5.667, 1.727, 18.814], [0.278, 3.144, 22.717], [8.147, 6.51, 22.898], [6.434, 10.089, 21.198], [1.274, 10.373, 19.26], [6.838, 5.311, 14.972], [5.081, 5.13, 20.729], [2.883, 4.671, 15.736], [5.242, 1.428, 20.962], [6.345, 6.71, 16.676], [3.917, 8.367, 22.319], [1.607, 3.14, 21.192], [7.403, 9.791, 17.44], [2.43, 8.394, 20.905], [1.319, 10.09, 21.274], [6.891, 3.153, 19.361], [3.969, 1.18, 22.572], [10.093, 0.88, 18.652], [5.622, 8.689, 17.034], [9.34, 8.159, 22.476], [0.087, 6.57, 22.78], [8.044, 7.808, 17.193], [2.508, 4.932, 20.964], [4.596, 5.407, 16.657], [5.495, 1.871, 23.579], [4.496, 8.593, 18.714], [9.494, 8.59, 14.683], [8.365, 3.09, 23.28], [6.643, 6.459, 21.381], [8.445, 4.49, 19.135], [7.753, 1.0, 21.85], [1.326, 3.417, 16.222], [4.037, 5.068, 22.473], [4.274, 5.123, 18.749], [5.152, 8.371, 20.672], [4.101, 2.942, 18.514], [3.353, 6.912, 19.012], [3.194, 3.144, 22.642], [9.006, 9.629, 18.887], [5.77, 6.584, 18.618], [1.757, 6.375, 15.925], [5.266, 6.896, 22.755], [2.447, 1.276, 21.05], [1.401, 6.594, 21.21], [7.805, 1.636, 15.329], [0.281, 8.098, 16.876], [5.726, 4.423, 23.259], [2.96, 8.63, 17.245], [0.021, 10.272, 15.548], [4.026, 10.557, 18.997], [9.534, 7.67, 18.699], [6.555, 2.937, 22.34], [1.457, 2.447, 13.783], [1.768, 10.273, 14.672], [9.377, 5.835, 15.21], [10.035, 5.336, 17.946], [7.181, 10.089, 15.176], [0.139, 7.094, 15.159], [8.744, 3.347, 15.621], [0.896, 7.002, 19.184], [5.475, 4.247, 12.952], [8.984, 0.473, 16.83], [7.612, 5.09, 17.262], [7.716, 8.795, 14.082], [3.634, 6.021, 13.999], [5.517, 5.923, 13.524], [1.942, 7.117, 17.666], [5.176, 2.564, 13.771], [5.91, 2.565, 15.297], [0.892, 0.878, 17.091], [0.655, 3.916, 17.824], [2.347, 5.005, 17.873], [9.545, 2.876, 18.475], [1.918, 2.584, 11.751], [3.7, 9.8, 15.337]]}, "run_times": ["melt and quench of 2 cells with the learned potential PET-MAD, 64 runs (167 atoms): 2,158 to 6,281 s each on 4 vCPUs (AMD EPYC, Intel Xeon).", "r²SCAN relaxation, 128 runs (167 atoms): 103 to 1,185 s each on 16 vCPUs (AMD EPYC, Intel Xeon).", "HSE06 single point, 4 runs (167 atoms): 488 to 725 s each on 16 vCPUs (AMD EPYC, Intel Xeon)."]}